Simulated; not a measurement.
{"formula": "BeZnSn2As4", "space_group": "I-4", "property": "surface energy and band edges", "of": {"face": "(0 0 1)", "terminations": ["half a plane of As, with ZnSn at 1.51 Å beneath it as cut", "half a plane of As, with BeSn at 1.38 Å beneath it as cut"]}, "method": {"name": "r²SCAN on a slab, with HSE06 for the band edges that are marked so", "program": "dft", "known_error": "In our tests on ten faces, ionisation energies were on average 0.4 eV off in HSE06 and 0.8 in r²SCAN, and up to 1.1 and 1.7 too low (MgO), and seven faces' affinities 0.3 and 0.4 eV off on average, and up to 0.9 and 1.2; the surface energy is untested."}, "notes": ["The band edges are the crystal's own, and leave out the face's states in the gap, which either side may hold.", "The cut leaves half of one plane on each side, and a face that ends in a whole plane can have very different values.", "The cut breaks 6.1 Sn–As (2.61 to 2.63 Å), 3.0 Be–As (2.28 Å) and 3.0 Zn–As (2.45 Å) bonds per nm², for the two new faces together.", "The slab's two sides differ, so its energy and stress are their means, and any pair of numbers is in the order of the terminations.", "The slab is bare and stoichiometric. A learned potential (PET-OMat) chose its cut and starting positions, from which r²SCAN relaxed it, with its middle held. A reconstruction may have been missed.", "The remaining notes are on the crystal's structure and ground state.", "With spin–orbit coupling a gap in r²SCAN is usually too narrow, so it needn't be nearer the real one than the gap without."], "caution": "Some of these results are doubtful; see the notes after them.", "structure": {"cell": {"a": 5.73, "c": 11.554}, "sites": [["Be", "2a", 0, 0, 0], ["Zn", "2c", 0, 0.5, 0.25], ["Sn", "2b", 0, 0, 0.5], ["Sn", "2d", 0, 0.5, 0.75], ["As", "8g", 0.2119, 0.2362, 0.1197]], "relaxed_in": "r²SCAN", "starting_structure": "a calculated one from the Open Quantum Materials Database", "slab": {"atoms": 64, "thickness_A": 23.1, "surface_cell": {"a": 5.73, "b": 11.46, "gamma": 90.0}}}, "values": {"mean_surface_energy_J_per_m2": 0.82, "ionisation_energy_eV": [5.06, 5.15], "electron_affinity_eV": [4.27, 4.35], "ionisation_energy_hse06_eV": [5.24, 5.32], "electron_affinity_hse06_eV": [4.08, 4.17], "empty_surface_states_below_conduction_bottom_eV": 0.27, "mean_tensile_surface_stress_averaged_over_directions_N_per_m": 0.9, "outer_atoms_move_out_from_slab_middle_A": [{"As": 0.09}, {"As": -0.01}]}, "ground_state": {"method": "r²SCAN", "program": "dft", "energy_above_hull_meV_per_atom": 5, "magnetic_order": "none"}, "notes_on_the_results": {"notes": ["Relaxing forms new As–As bonds of 2.51 Å.", "It moves Sn atoms by up to 1.0 Å, so the values are of a face that has rearranged, and may no longer end as it was cut.", "The values leave out spin–orbit coupling, which takes the crystal's gap from 0.80 to 0.69 eV, and can move both band edges.", "The remaining notes are on the crystal's structure and ground state.", "At its size, the gap in r²SCAN is typically 20 to 40% too narrow, by our tests, and can be under half the real one."]}, "run_times": {"this_property": ["The learned potential PET-OMat, first guess at the structure, which DFT may not use (8 atoms): 14 s on 4 vCPUs (Intel Xeon).", "The learned potential PET-OMat, screening and relaxations of candidate slabs, 3 runs (at most 128 atoms): from 54 s (1 face) to 4.5 min (14 faces) on 16 vCPUs (Intel Xeon), summing to 6.4 min.", "r²SCAN single point, 28 runs: from 15 s (16 atoms, 84 k-points) to 9.2 min (112 atoms, 24 k-points, cell with vacuum) on 16 vCPUs (AMD EPYC), summing to 51 min.", "r²SCAN single point, 3 runs (8 atoms): from 19 s (168 k-points) to 22 s (150 k-points) on 4 vCPUs (AMD EPYC), summing to 60 s.", "r²SCAN relaxation in a fixed cell, 7 runs (cell with vacuum): from 53 s (48 atoms, 8 k-points, 5 steps) to 4.7 min (64 atoms, 24 k-points, 7 steps) on 16 vCPUs (AMD EPYC), summing to 16 min.", "r²SCAN single point with band energies, 2 runs (cell with vacuum): 2.3 min (56 atoms, 12 k-points, bands at 17 k-points) and 3.2 min (64 atoms, 15 k-points, bands at 22 k-points) on 16 vCPUs (AMD EPYC).", "r²SCAN single point with band energies, 2 runs (8 atoms, bands at 1 k-point): 6 s (75 k-points) and 8 s (5×5×5 k-mesh) on 4 vCPUs (AMD EPYC).", "HSE06 single point with band energies (8 atoms, 75 k-points, bands at 2 k-points): 22 s on 16 vCPUs (AMD EPYC).", "HSE06 single point, 3 runs (6 k-points, cell with vacuum): from 33 min (40 atoms) to 81 min (48 atoms) on 16 vCPUs (AMD EPYC), summing to 2.8 h.", "Together these used 66 vCPU-hours.", "These runs were for 6 cuts of its faces together."]}}